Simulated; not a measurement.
{"formula": "CaMn2ZrO6", "space_group": "R3", "property": "electric field gradients and quadrupole couplings", "method": {"name": "r²SCAN+U (U = 1.7 eV on Mn)", "program": "dft", "known_error": "In our tests on 74 crystals, none a known magnet or with a U, 83 quadrupole couplings lay typically 10% from the measured ones, but small ones can be far off, and in four salts with nearly degenerate d orbitals Fe's Mössbauer splittings were mostly 1.6 to 3 times too large."}, "notes": ["The gradients are for atoms at rest. Vzz is the tensor's principal value of largest size. A coupling is the size of eQVzz/h, for the isotope's tabulated quadrupole moment Q (Stone, IAEA, INDC(NDS)-0833, 2021). A site's number counts its element's sites in the structure's order.", "The gradients are those of the magnetic state, whose order, uneven filling of the orbitals or slight distortion can give a site a gradient or an asymmetry that the structure's symmetry forbids. Where it makes a site's atoms differ, the largest is given. An NQR line leaves out the hyperfine field of that order, which would split it.", "The remaining notes are on the crystal's structure and ground state.", "In our tests on oxides, the gap in r²SCAN with a U missed measured ones by 0.5 eV on average, and was about as often too wide as too narrow.", "r²SCAN+U can choose the wrong magnetic order, or give one to a crystal that really has none."], "structure": {"cell": {"a": 5.314, "c": 14.244}, "sites": [["Ca", "3a", 0, 0, 0], ["Mn", "3a", 0, 0, 0.2171], ["Mn", "3a", 0, 0, 0.7273], ["Zr", "3a", 0, 0, 0.516], ["O", "9b", 0.0452, 0.3625, 0.7988], ["O", "9b", 0.0833, 0.7438, 0.287]], "relaxed_in": "r²SCAN+U (U = 1.7 eV on Mn)", "starting_structure": "a calculated one from the Alexandria database"}, "values": {"sites": {"Ca": {"Vzz_1e21_V_per_m2": 2.54, "asymmetry": 0.0, "isotope": "43Ca", "quadrupole_coupling_size_MHz": 2.5, "highest_NQR_line_MHz": 0.536}, "Mn1": {"Vzz_1e21_V_per_m2": -0.058, "asymmetry": 0.0, "Vzz_axis": "along c", "isotope": "55Mn", "quadrupole_coupling_size_MHz": 0.466, "highest_NQR_line_MHz": 0.14}, "Mn2": {"Vzz_1e21_V_per_m2": -0.025, "asymmetry": 0.0, "Vzz_axis": "along c", "isotope": "55Mn", "quadrupole_coupling_size_MHz": 0.2, "highest_NQR_line_MHz": 0.06}, "Zr": {"Vzz_1e21_V_per_m2": 9.96, "asymmetry": 0.0, "isotope": "91Zr", "quadrupole_coupling_size_MHz": 42.4, "highest_NQR_line_MHz": 12.7}, "O1": {"Vzz_1e21_V_per_m2": 5.68, "asymmetry": 0.13, "isotope": "17O", "quadrupole_coupling_size_MHz": 3.52, "highest_NQR_line_MHz": 1.05}, "O2": {"Vzz_1e21_V_per_m2": 7.97, "asymmetry": 0.18, "isotope": "17O", "quadrupole_coupling_size_MHz": 4.93, "highest_NQR_line_MHz": 1.47}}}, "ground_state": {"method": "r²SCAN+U", "program": "dft", "energy_above_hull_meV_per_atom": 74, "magnetic_order": "ferromagnetic"}, "notes_on_the_results": {"notes": ["By Löwdin's projections, Mn1's d orbitals hold 4.98 electrons, and dxy + dx²−y² − (dxz + dyz)/2 − dz² is 0.00, with z along the axis of Vzz; Mn2's d orbitals hold 5.17 electrons, and dxy + dx²−y² − (dxz + dyz)/2 − dz² is −0.01, with z along the axis of Vzz. These counts move charge from anions to cations, so they compare only between sites with like neighbours, and to about 0.03 electron. A positive imbalance makes Vzz more positive, but uneven p orbitals, which aren't counted, often outweigh it."]}, "run_times": {"this_property": ["r²SCAN+U single point with electric field gradients (10 atoms, 7×7×7 k-mesh, spin-polarised): 46 s on 4 vCPUs (AMD EPYC).", "r²SCAN+U single point (10 atoms, 7×7×7 k-mesh, spin-polarised): 58 s on 4 vCPUs (AMD EPYC).", "Together these used 6.9 vCPU-minutes."]}}